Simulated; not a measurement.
{"formula": "BaPd8As4", "space_group": "I4/m", "property": "relaxed structure and formation energy", "method": {"name": "r²SCAN", "program": "dft", "known_error": "On compounds other than oxides and halides in our tests, it missed measured formation enthalpies by 0.06 eV per atom and volumes by 1.6% on average. Its competing phases and elements may have used any of our builds. Put on one zero, their energies agreed within 0.13 meV per atom in nine of ten, but about one magnetic run in fifty ended in another state."}, "notes": ["A learned potential took the relaxation's first steps, and DFT finished it. No distortion of lower symmetry was looked for, except any that an order of spins or orbitals brings, so the crystal may be unstable against one.", "The hull is built from a list of measured and predicted phases of these elements, in the same method. Most of those were relaxed by a learned potential and then loosely by DFT, which in a few left the potential's cell as it was.", "In our tests the cohesive energies of 22 transition metals missed by 0.4 eV per atom on average, and a compound carries its elements' errors in proportion.", "The states at the Fermi level are averaged over about 0.1 eV.", "A label such as Pd1 counts that element's sites, in the structure's order.", "The formation energy is relative to bcc Ba, fcc Pd (ferromagnetic in r²SCAN, unlike the real metal; the moments lower that metal by about 10 meV per Pd atom) and black As (not its usual form).", "Our list of phases has no other structure of this formula, so none was compared."], "structure": {"cell": {"a": 10.899, "c": 4.091}, "sites": [["Ba", "2a", 0, 0, 0], ["Pd", "8h", 0.0183, 0.3645, 0], ["Pd", "8h", 0.2405, 0.6592, 0], ["As", "8h", 0.2347, 0.4308, 0]], "relaxed_in": "r²SCAN", "before_relaxation": {"source": "a calculated one, made by putting other elements into a structure from the Materials Project or the Crystallography Open Database and relaxing it with the learned potential PET-OMat", "space_group": "I4/m", "cell": {"a": 10.977, "c": 4.133}, "sites": [["Ba", "2a", 0, 0, 0], ["Pd", "8h", 0.0181, 0.3659, 0], ["Pd", "8h", 0.24, 0.6605, 0], ["As", "8h", 0.2351, 0.4324, 0]]}}, "values": {"formation_energy_eV_per_atom": -0.567, "energy_above_hull_meV_per_atom": 14, "cohesive_energy_eV_per_atom": 4.13, "band_gap_eV": 0.0, "states_at_fermi_level_per_eV_per_atom": 0.41, "unenhanced_sommerfeld_coefficient_mJ_per_K2_per_mol_of_atoms": 0.97, "density_g_per_cm3": 8.8, "volume_Å3_per_atom": 18.69, "magnetic_order": "none", "dimensions_of_bonding": 3, "is_polar": false, "nearest_neighbours_Å": {"Pd–As": 2.37, "Ba–As": 3.62}, "neighbours": {"Ba": "8 As at 3.62 Å [BaAs₈ cube]", "Pd1": "3 As (1 at 2.47 and 2 at 2.50 Å) and 8 Pd at 2.80 to 2.98 Å", "Pd2": "4 As (1 at 2.37, 1 at 2.49 and 2 at 2.89 Å, the nearest two 121° apart) and 5 Pd (2 at 2.80, 1 at 2.83 and 2 at 2.85 Å)", "As": "7 Pd (5 at 2.37 to 2.50 and 2 at 2.89 Å) and 2 Ba at 3.62 Å"}, "shortest_distances_of_other_pairs_Å": {"Ba–Pd": 3.9}, "lowest_mixture_of_other_formulas": [{"formula": "BaPd5As3", "space_group": "Cmcm", "share_of_atoms": 0.692, "formation_energy_eV_per_atom": -0.675, "structure_is_from": "Alexandria"}, {"formula": "Pd3As", "space_group": "I-4", "share_of_atoms": 0.308, "formation_energy_eV_per_atom": -0.368, "structure_is_from": "the Materials Project"}], "energy_above_that_mixture_meV_per_atom": 14}, "notes_on_the_results": {"notes": ["Through its 8 As, Ba shares faces with 2 Ba, edges with 16 Pd, and corners with 24 Pd. Through its 3 As, Pd1 shares edges with 1 Ba and 3 Pd, and corners with 4 Ba and 12 Pd (Pd–As–Pd 72 to 135°). Through its 4 As, Pd2 shares edges with 3 Ba and 5 Pd, and corners with 2 Ba and 14 Pd (Pd–As–Pd 90 to 149°).", "No lower state came from starting with parallel spins."]}, "run_times": {"relaxation_and_ground_state": ["The learned potential PET-MAD, first guess at the structure, which DFT may not use (13 atoms): 19 s on 4 vCPUs (Intel Xeon).", "r²SCAN single point, 2 runs (13 atoms): 14 s (160 k-points, light settings) and 18 s (48 k-points, spin-polarised) on 4 vCPUs (AMD EPYC).", "r²SCAN single point, 3 runs (13 atoms): from 8 s to 10 s (both of those: 160 k-points, spin-polarised, light settings) on 16 vCPUs (AMD EPYC), summing to 27 s.", "r²SCAN relaxation (13 atoms, 160 k-points, 6 steps): 12 s on 16 vCPUs (AMD EPYC).", "r²SCAN single point with band energies (13 atoms, 180 k-points, bands at 166 k-points): 20 s on 16 vCPUs (AMD EPYC).", "Together these used 19 vCPU-minutes."]}}